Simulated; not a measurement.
{"formula": "TiGe2O6", "space_group": "C2/c", "property": "doping limits", "method": {"name": "r²SCAN supercells of the charged native defects, at one k-point, corrected for their size, and set against HSE06's band edges", "program": "VASP 6.6.1, with our DFT code for the band edges and the permittivity, and pydefect 0.10.1 for the correction", "known_error": "Where two crystals' limits differed by 0.75 eV or more, the one with the lower value had reached the higher measured carrier density in 26 of 26 p-type pairs, mostly against three oxides, and 36 of 47 n-type ones, and in wide gaps the limits can be too hopeful by 0.7 eV or more."}, "notes": ["The limits are from vacancies of Ti, Ge and O; interstitial Ti, Ge and O; the antisites O on Ti, O on Ge, Ti on O, Ge on O and Ge on Ti. Net charges are in brackets, with any spin. With its electrons paired, each is taken at its usual charges, or, if it has none, at growing charges of both signs, up to one that is too great for it, and beyond 4 only as far as its ions' full charges lead. Unpaired electrons are tried where one of those states has a level for them. A listed state needn't be the defect's stable one anywhere in the gap, and at a high charge may include carriers that the host traps beside it. The supercell has 72 atoms, and its images lie 10.0 Å apart. There, at one mean-value k-point, away from Γ, VASP relaxed 106 defect structures with PBEsol, and then, with r²SCAN, each defect's best at each charge that it held. A relaxation stops, often at its first step in the second functional, once it is predicted to gain under 4 meV more in the first or 8 meV in the second, and that gain is counted. One that runs out of steps may have up to 50 meV left. The size correction (after Kumagai and Oba) uses a static permittivity of 9.3 to 13.0 by axis.", "A limit is the Fermi level at which the first of these native defects costs nothing, and says nothing of whether a dopant dissolves or is shallow.", "The remaining notes are on the crystal's structure and ground state.", "In a wide-gap oxide of Ti, V, Nb, Ta, Mo or W, the gap in r²SCAN is typically 0 to 15% below the measured edge of absorption, by our tests."], "caution": "Some of these results are doubtful; see the notes after them.", "structure": {"cell": {"a": 9.968, "b": 8.89, "c": 5.554, "beta": 109.84}, "sites": [["Ti", "4e", 0, 0.1019, 0.25], ["Ge", "8f", 0.2049, 0.4139, 0.2571], ["O", "8f", 0.1075, 0.0681, 0.6252], ["O", "8f", 0.1346, 0.4768, 0.9442], ["O", "8f", 0.1418, 0.23, 0.2448]], "relaxed_in": "r²SCAN", "starting_structure": "a calculated one from the Alexandria database"}, "values": {"host_band_gap_eV": 5.13, "p_type_limit_above_valence_band_eV": null, "n_type_limit_below_conduction_band_eV": null, "growth_for_these_limits": "the best for each doping", "are_only_lower_bounds": true}, "ground_state": {"method": "r²SCAN", "program": "our DFT code", "energy_above_hull_meV_per_atom": 51, "magnetic_order": "none"}, "notes_on_the_results": {"notes": ["Aligned by the mean electrostatic potential, HSE06's valence-band top lies 0.80 eV below r²SCAN's, and its conduction-band bottom 0.53 eV above r²SCAN's, whose gap is 3.80 eV with the supercell's settings. HSE06 can make a gap this wide too narrow, and both limits too hopeful. In our tests the limits were up to 0.7 eV too hopeful in main-group oxides and nitrides, and the gaps fell shortest in salts, while those of titanates and a tantalate were about right. The chemical potentials are bounded by the crystal's competing phases, calculated in our DFT code with r²SCAN at 0 K, and by O₂ at 1000 K and 1 bar, with free energies from CODATA and the NIST-JANAF tables. Any lower form of its own formula is ignored. These energies put the crystal 51 meV per atom above its competing phases of other formulas, so it is taken as level with them, which narrows the chemical potentials' range or fixes them. No growth is in equilibrium with so unstable a crystal. Its own atoms' chemical potentials are on average 0.05 eV higher than those that are used, and one element's may be many times that, which could shift a limit either way.", "p-type limit: not settled, since the whole cell rearranged around interstitial Ge (4+), interstitial Ge (2+), Ti on O (6+), one form of Ge on O (4+) and Ge on O (6+), which might pin first. The structures that did settle put it at 1.78 eV or more, counted from the valence-band top into the gap. With the Fermi level at that value, the O vacancy (2+) costs nothing. This is with chemical potentials, counted from the elements at 0 K, of −7.78 eV for Ti, −3.25 eV for Ge and −1.10 eV for O, in equilibrium with O₂ gas at 1000 K and 1 bar, solid GeO₂ from the Materials Project and solid TiO₂ from the Materials Project.", "In that growth, with the Fermi level at the valence-band top, the formation energies, in the order in which the donors would pin it, are −3.57 eV for the O vacancy (2+), −6.81 eV for interstitial Ti (4+), −4.71 eV for interstitial Ti (3+, spin 1/2), −4.72 eV for Ge on O (4+), −1.14 eV for Ge on O (3+, spin 1/2), −0.57 eV for Ge on O (2+) and 0.25 eV for the O vacancy (+, spin 1/2). For O on Ti (2+), O on Ti (4+), O on Ge (2+), O on Ge (4+), Ti on O (2+), Ti on O (4+), a lower form of Ge on O (2+), a lower form of Ge on O (3+, spin 1/2), Ge on O (+) and Ge on O (5+) there is only a rough estimate from PBEsol, by which each would pin the Fermi level later. Around the O vacancy (2+), one Ge atom nearby moves 1.1 Å away from the site, and then has 4 O at 1.71 to 1.85 Å.", "n-type limit: not settled, since the whole cell rearranged around one form of Ge on O (2−), which might pin first. The structures that did settle put it at 0.13 eV or more, counted from the conduction-band bottom into the gap. With the Fermi level at that value, interstitial O (2−) costs nothing. This is with chemical potentials, counted from the elements at 0 K, of −4.52 eV for Ti, 0.00 eV for Ge and −2.73 eV for O, in equilibrium with elemental Ge, solid GeO₂ from the Materials Project and solid TiO₂ from the Materials Project.", "In that growth, with the Fermi level at the conduction-band bottom, the formation energies, in the order in which the acceptors would pin it, are −0.27 eV for interstitial O (2−), −0.29 eV for the Ti vacancy (4−), 0.90 eV for O on Ti (6−), 1.86 eV for the Ge vacancy (4−), 2.58 eV for O on Ti (5−, spin 1/2), 2.14 eV for the Ti vacancy (3−, spin 1/2), 3.49 eV for O on Ti (4−), 3.16 eV for the Ge vacancy (3−, spin 1/2), 2.76 eV for Ge on O (2−), 5.54 eV for Ti on O (4−), 5.12 eV for O on Ti (3−, spin 1/2), 2.25 eV for interstitial O (−, spin 1/2), 3.21 eV for Ge on O (−, spin 1/2), 7.31 eV for O on Ti (2−) and 7.40 eV for O on Ge (2−). For O on Ti (−), O on Ge (4−), O on Ge (6−), O on Ge (−), Ti on O (2−), a lower form of Ti on O (4−) and Ge on O (4−) there is only a rough estimate from PBEsol, by which each would pin the Fermi level later. Interstitial O (2−) has 3 Ge at 1.92 to 2.17 Å, and 4 O atoms have moved 0.6 to 0.7 Å off their sites.", "Interstitial O (3−), Ti on O (3−), Ge on Ti (2−) and Ge on Ti (−) are left out, since each doesn't hold that charge here, and gives electrons to the conduction band or to distant atoms. Whether a defect holds a charge was tested only in PBEsol or r²SCAN, so a state that is left out might be held with the Fermi level between r²SCAN's band edge and HSE06's. Ti on Ge wasn't calculated, being neutral at the ions' usual charges. But such an added ion may take another charge, so a limit may be too hopeful."]}, "run_times": {"this_property": ["Our DFT code, r²SCAN single point (18 atoms, 36 k-points): 8 s on 4 vCPUs (AMD EPYC).", "Our DFT code, HSE06 single point with band energies (18 atoms, 30 k-points, bands at 3 k-points): 69 s on 16 vCPUs (AMD EPYC).", "Our DFT code, r²SCAN single point with band energies (18 atoms, 90 k-points, bands at 4 k-points): 14 s on 4 vCPUs (AMD EPYC).", "Our DFT code, r²SCAN DFPT Γ-point phonons, permittivity and Born charges with their ground state (18 atoms, 36 k-points, further k-points of its own for the field's response): 34 s on 16 vCPUs (AMD EPYC).", "pydefect, finite-size charge corrections, 128 runs: 1 to 3 s each on 4 vCPUs, summing to 4.4 min.", "Its runs, timed or not, include those on the perfect crystal, and any on an element, but not those behind its hull of competing phases."]}}